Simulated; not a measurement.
{"step": "Al(N(CH3)2)Br* → Al(N(CH3)2)* + Br*", "face": "D0₂₃-ZrAl₃(110)", "about": "Part of a network of reactions for the thermal atomic layer deposition of ZrAl3 on itself. The slab was cut from the crystal at rev-vdW-DF2's lattice (a = 4.007, c = 17.296 Å), and is 8.6 Å thick, with its lowest 57% of atoms held and Al outermost. In rev-vdW-DF2 it had the lowest surface energy of 26 endings of 5 low-index faces that aren't polar, each in its smallest cell, at chemical potentials midway between those of the film's equilibria with its two neighbouring solids. In rev-vdW-DF2's tests of this slab with Cl, CO and an adatom, a finer k-mesh than the energies' moved an energy of adsorption by up to 0.03 eV (1.9%), a wider cell (where the site was the same) by 0.01 eV (0.7%), and more held layers by 0.05 eV (3.6%), where the percentages are of those energies' mean size. The film is taken to be this form of the crystal, though it may grow in another, or be amorphous.", "method": "Plane-wave PAW DFT in our DFT code. rev-vdW-DF2 made the structures and vibrations, from starts that learned potentials proposed, and r²SCAN+rVV10, optB88-vdW and RPBE are single points on those structures. optB88-vdW is close kin to rev-vdW-DF2, so their agreement shows little, and RPBE has no dispersion, so it binds large fragments too weakly. A star marks what is adsorbed. Each fragment is alone in its cell on a clean face, where a film that grows is crowded and rough. Energies are electronic, with no zero-point energy unless they say so. The slab is Al66Zr18, with its lowest 48 atoms held, in a cell of 1.47 nm² by 25 Å, with a dipole correction. Its k-mesh is 2×2 shifted for structures and 3×3 shifted for energies, which are extrapolated from a Gaussian smearing of 0.2 eV. Each energy had a search for lower electronic states. rev-vdW-DF2's also tested for a magnet, and the other methods have spin only where it found one. Wavenumbers are with the slab held still, so by the reduced mass the stretch of a bond to one of its atoms is too low, by up to about half where that atom is much the lighter. Reactants and products are each at their lowest found, and apart, from runs that aren't among those timed here. Atoms count as bonded within 1.22 times the sum of their covalent radii plus 0.1 Å, and hollows of different stacking aren't told apart.", "search": "The learned potential PET-MAD began 18 scans and 40 guesses with the bonds half made, and refined the lowest, which it also tried at 24 other places. Another learned potential climbed from 32 copies of the lowest tops. DFT tried 4 of the lowest paths, and a lower one may exist. Moves between sites and conformers are taken to be faster than the step. One calculator jumped between all these structures, which is the likely cause of any warning on its trajectory's energy.", "known_errors": ["Against 15 barriers of small molecules on Ru, Rh, Ir and NiAl, derived from measurements (three are those of functionals that match molecular beams, one of them RPBE), the mean absolute error was 0.41 eV (46% of the mean size) in rev-vdW-DF2, 0.50 (55%) in r²SCAN+rVV10, 0.35 (39%) in optB88-vdW and 0.16 (18%) in RPBE. On average rev-vdW-DF2 put the 7 from the gas 0.56 eV (77%) too low, the 5 splittings on the surface 0.29 eV (31%) too low and the 3 recombinations 0.28 eV (22%) too high. In rev-vdW-DF2, 29 differences between them of over 0.2 eV (0.87 on average) were 58% off, and 86% had the right sign. So rev-vdW-DF2 missed our pass mark (0.2 eV and 25%, with differences under 50% off and 85% right in sign). RPBE met it. Trends between faces are barely tested. No measured case had a halogen, a precursor or a large ligand, or was on Mo or a silicide.", "In all 26 whole reactions that were checked against tabulated enthalpies (of metal halides, carbonyls and RuO₄), all four methods put the way from the gaseous precursor to the film too far uphill, by a mean 1.6 to 1.9 eV a molecule (47% to 57% of the mean size). Their spread doesn't show this error, and how it's shared among the steps is unknown.", "A random 162 steps were searched again on PET-MAD alone, about three times as hard and from another seed. In rev-vdW-DF2 its top was over 0.1 eV lower (about 14% of a typical barrier) in 24, and that much higher in 11. Only 10 of the lower ones were converged saddles that lead to the products, and those were at most 0.5 eV lower.", "As a test of the program alone, VASP made r²SCAN+rVV10 single points on the same structures for 1099 steps of smaller fragments without spin. Its barriers differed from our DFT code's by a mean 0.004 eV (0.6% of their mean size), and by at most 0.03."], "outcome": "The top is a saddle that was converged on DFT's forces, with a negative curvature along its mode. DFT relaxations from its two sides gave the structures before and after it. Those could stop at 0.05 eV/Å, so either may be a shelf and no true minimum.", "top_above_the_reactants_eV": {"rev-vdW-DF2": 0.52, "r²SCAN+rVV10": 0.62, "optB88-vdW": 0.53, "RPBE": 0.52, "range": "0.10 eV, 18% of their mean size (0.10 eV without RPBE)"}, "reaction_energy_eV": {"rev-vdW-DF2": 0.38, "r²SCAN+rVV10": 0.37, "optB88-vdW": 0.41, "RPBE": 0.34, "range": "0.07 eV, 19% of their mean size (0.04 eV without RPBE)", "signs": "agree"}, "rates": {"about": "By transition-state theory, at kT/h over the highest in free energy of the top and the two sides, with no tunnelling, diffusion or count of equivalent paths. Where two fragments meet, a constant is per site, and is to be multiplied by both coverages. The adsorbate's atoms vibrate harmonically on a rigid slab, with imaginary modes and those under 50 cm⁻¹ raised to that, which understates the entropy of what is loosely bound.", "°C": [200, 300, 400], "forward": {"rev-vdW-DF2_zero_point_change_to_the_top_eV": -0.02, "rev-vdW-DF2_prefactor_over_the_top_at_300_°C_per_s": "3.0e+12", "log10_rate_constant_per_s": {"rev-vdW-DF2": [7.2, 8.1, 8.8], "r²SCAN+rVV10": [6.1, 7.2, 8.0], "optB88-vdW": [7.0, 8.0, 8.7], "RPBE": [7.1, 8.1, 8.7], "range": [1.1, 0.9, 0.8], "range_without_RPBE": [1.1, 0.9, 0.8]}}, "backward": {"rev-vdW-DF2_zero_point_change_to_the_top_eV": -0.01, "rev-vdW-DF2_prefactor_over_the_top_at_300_°C_per_s": "3.4e+12", "log10_rate_constant_per_s": {"rev-vdW-DF2": [11.1, 11.4, 11.6], "r²SCAN+rVV10": [10.0, 10.4, 10.8], "optB88-vdW": [11.3, 11.5, 11.7], "RPBE": [10.6, 11.0, 11.2], "range": [1.3, 1.1, 0.9], "range_without_RPBE": [1.3, 1.1, 0.9]}}}, "in_rev-vdW-DF2": {"apart": {"Al(N(CH3)2)Br*": "Al to 4 Al and 1 Zr; N to 1 Al", "Al(N(CH3)2)*": "Al to 5 Al; N to 1 Al", "Br*": "Br to 2 Al"}, "along_the_path": {"before": {"eV_against_the_top_on_the_structures_mesh": -0.56, "parting_Al1–Br2_Å": 2.33, "bonded": "Al to 4 Al and 1 Zr; N to 1 Al"}, "top": {"eV_against_the_top_on_the_structures_mesh": 0.0, "parting_Al1–Br2_Å": 3.46, "bonded": "Al to 3 Al and 1 Zr; Br to 1 Al; N to 1 Al"}, "after": {"eV_against_the_top_on_the_structures_mesh": -0.14, "parting_Al1–Br2_Å": 4.25, "bonded": "Al to 4 Al and 1 Zr; Br to 2 Al; N to 1 Al"}}, "at_the_top": {"bonds_to_the_slab_Å": {"Al1–Al(s)": [2.65, 2.69, 3.05], "Al1–Zr(s)": [2.69], "Br2–Al(s)": [2.44], "N7–Al(s)": [2.11]}, "own_bonds_Å": {"Al1–N7": 1.93, "C3–N7": 1.48, "N7–C8": 1.48}, "bader_charge_e": -1.21, "bader_charges_e": {"Al1": 0.46, "Br2": -0.79, "C3": 0.28, "N7": -1.52, "C8": 0.3}, "work_function_eV": {"clean": 4.21, "with_it": 4.01}, "d_band_centre_of_the_bonded_atoms_when_clean_eV": 1.24, "largest_move_of_a_slab_atom_Å": 0.24, "wavenumbers_cm-1": "47i 40 79 83 110 149 171 186 215 227 246 261 334 394 526 886 1018 1074 1094 1132 1207 1385 1410 1416 1434 1438 1454 2898 2901 2958 2967 2969 2988", "structure_Å": "Al1 0.00 0.00 1.08; Br2 -3.14 -0.65 2.37; C3 2.43 0.51 2.59; H4 3.49 0.23 2.68; H5 2.36 1.46 2.03; H6 2.02 0.68 3.60; N7 1.67 -0.55 1.89; C8 1.70 -1.79 2.70; H9 1.13 -2.59 2.20; H10 2.74 -2.14 2.81; H11 1.27 -1.62 3.70; Zr(s) -0.46 -0.37 -1.54; Al(s) -1.01 2.28 0.17; Al(s) -2.88 0.17 0.09; Al(s) 2.24 -0.89 -0.11"}}, "run_times": ["a search for a fragment's poses with the learned potential PET-MAD (95 atoms): 603 s on 16 vCPUs (AMD EPYC).", "a search for a step's saddles with the learned potential PET-MAD (95 atoms): 946 s on 16 vCPUs (Intel Xeon).", "rev-vdW-DF2 search for a saddle and its ends in our DFT code, with the learned potential PET-MAD choosing the steps, 2 runs (95 atoms): 356 to 466 s each on 16 vCPUs (AMD EPYC).", "rev-vdW-DF2 relaxation of a slab in our DFT code (84 atoms): 34 s on 16 vCPUs (Intel Xeon).", "rev-vdW-DF2 single point on a slab in our DFT code, with a search for lower electronic states, 3 runs (84 to 95 atoms): 63 to 412 s each on 16 vCPUs (AMD EPYC, Intel Xeon).", "r²SCAN+rVV10 single point on a slab in our DFT code, with a search for lower electronic states, 2 runs (84 to 95 atoms): 95 to 99 s each on 16 vCPUs (AMD EPYC).", "optB88-vdW single point on a slab in our DFT code, with a search for lower electronic states, 2 runs (84 to 95 atoms): 56 to 71 s each on 16 vCPUs (AMD EPYC, Intel Xeon).", "RPBE single point on a slab in our DFT code, with a search for lower electronic states, 2 runs (84 to 95 atoms): 31 to 33 s each on 16 vCPUs (AMD EPYC).", "searches for saddles and their ends with a learned potential, and not DFT (95 atoms): 29 s on one shared H100.", "rev-vdW-DF2 force constants of an adsorbate by finite differences in our DFT code, 2 runs (95 atoms): 371 to 480 s each on 16 vCPUs (AMD EPYC)."]}